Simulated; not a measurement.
{"series": "Ions by the loss of NH2 from Ti(NH2)₃₋ₙ(NMe2)ₙ, in the gas", "what_changes": "the number of NH2 ligands that NMe2 replaces, n", "about": "These values are gathered from the members' own records, and the series may have further members that aren't given here. A pair of members is compared in the methods that have both. The methods disagree on it if two put it in opposite orders, each by more than any stated margin, and it's otherwise too close to tell if one is within that margin. Signs are counted likewise. A percentage is null where the mean size is within the margin. Agreement between methods doesn't show that they're right.", "quantities": [{"quantity": "the threshold at 0 K of dissociative attachment, with the electron on what is lost, in eV", "methods_and_checks": ["A threshold is the least energy that an electron has to bring for the parts at rest, with no barrier or resonance calculated, and a negative one means that the step gives out energy. Single points in PySCF, in a triple-zeta basis with diffuse functions (quadruple zeta for CCSD(T)), on ωB97X-D3(BJ) structures, with a shared spin–orbit shift and, unless the value is vertical, zero-point energy. A member may never have been made. Each ion has the lowest form that any start reached. Other isomers weren't searched for, and may lie lower. Thresholds of attachment aren't checked against measurements."], "members": [{"member": "e⁻ + Ti(NH2)3 → Ti(NH2)2 + NH2⁻", "ωB97M-V": 3.4, "PBE0-D3(BJ)": 3.45, "r²SCAN-D4": 3.48, "B2GP-PLYP-D3(BJ)": 3.44, "CCSD(T)": 3.53}, {"member": "e⁻ + Ti(NH2)2(NMe2) → Ti(NH2)(NMe2) + NH2⁻", "note": "Ti(NH2)(NMe2) keeps 1 imaginary mode, of up to 124i cm⁻¹, which pushing the atoms that way didn't remove.", "ωB97M-V": 3.43, "PBE0-D3(BJ)": 3.44, "r²SCAN-D4": 3.45, "B2GP-PLYP-D3(BJ)": 3.47, "CCSD(T)": 3.54}, {"member": "e⁻ + Ti(NH2)(NMe2)2 → Ti(NMe2)2 + NH2⁻", "ωB97M-V": 3.46, "PBE0-D3(BJ)": 3.44, "r²SCAN-D4": 3.44, "B2GP-PLYP-D3(BJ)": 3.49}], "agreement": {"margin": 0.05, "all methods": {"on_each_member's_sign": {"agree": 3, "disagree": 0}, "on_each_pair's_order": {"agree": 0, "disagree": 0, "too_close_to_tell": 3}}, "PBE0-D3(BJ) against ωB97M-V": {"on_each_member's_sign": {"agree": 3, "disagree": 0}, "on_each_pair's_order": {"agree": 0, "disagree": 0, "too_close_to_tell": 3}, "mean_difference": 0.0133, "mean_absolute_difference_as_percent_of_the_mean_size": 0.8, "mean_absolute_difference_in_changes_between_members_as_percent_of_their_mean_size": null}, "r²SCAN-D4 against ωB97M-V": {"on_each_member's_sign": {"agree": 3, "disagree": 0}, "on_each_pair's_order": {"agree": 0, "disagree": 0, "too_close_to_tell": 3}, "mean_difference": 0.0267, "mean_absolute_difference_as_percent_of_the_mean_size": 1.2, "mean_absolute_difference_in_changes_between_members_as_percent_of_their_mean_size": null}, "B2GP-PLYP-D3(BJ) against ωB97M-V": {"on_each_member's_sign": {"agree": 3, "disagree": 0}, "on_each_pair's_order": {"agree": 0, "disagree": 0, "too_close_to_tell": 3}, "mean_difference": 0.0367, "mean_absolute_difference_as_percent_of_the_mean_size": 1.1, "mean_absolute_difference_in_changes_between_members_as_percent_of_their_mean_size": null}, "CCSD(T) against ωB97M-V": {"on_each_member's_sign": {"agree": 2, "disagree": 0}, "on_each_pair's_order": {"agree": 0, "disagree": 0, "too_close_to_tell": 1}, "mean_difference": 0.12, "mean_absolute_difference_as_percent_of_the_mean_size": 3.5, "mean_absolute_difference_in_changes_between_members_as_percent_of_their_mean_size": null}}}, {"quantity": "the threshold at 0 K of dissociative ionisation, in eV", "methods_and_checks": ["A threshold is the least energy that an electron has to bring for the parts at rest, with no barrier or resonance calculated, and a negative one means that the step gives out energy. Single points in PySCF, in a triple-zeta basis with diffuse functions (quadruple zeta for CCSD(T)), on ωB97X-D3(BJ) structures, with a shared spin–orbit shift and, unless the value is vertical, zero-point energy. A member may never have been made. Each ion has the lowest form that any start reached. Other isomers weren't searched for, and may lie lower. The check that follows covers only the members that are marked as within it. On 16 measured thresholds of dissociative ionisation (of halomethanes, three hydrides and three carbonyls), ωB97M-V is off by a mean of 0.25 eV (2.1%), which passes the limit of 3% that was set beforehand, as do its trends."], "members": [{"member": "e⁻ + Ti(NH2)3 → Ti(NH2)2⁺ + NH2 + 2 e⁻", "ωB97M-V": 10.39, "PBE0-D3(BJ)": 10.33, "r²SCAN-D4": 10.37, "B2GP-PLYP-D3(BJ)": 10.43, "CCSD(T)": 10.64}, {"member": "e⁻ + Ti(NH2)2(NMe2) → Ti(NH2)(NMe2)⁺ + NH2 + 2 e⁻", "ωB97M-V": 10.09, "PBE0-D3(BJ)": 9.99, "r²SCAN-D4": 10.03, "B2GP-PLYP-D3(BJ)": 10.08, "CCSD(T)": 10.3}, {"member": "e⁻ + Ti(NH2)(NMe2)2 → Ti(NMe2)2⁺ + NH2 + 2 e⁻", "ωB97M-V": 9.83, "PBE0-D3(BJ)": 9.71, "r²SCAN-D4": 9.74, "B2GP-PLYP-D3(BJ)": 9.79}], "agreement": {"margin": 0.05, "all methods": {"on_each_member's_sign": {"agree": 3, "disagree": 0}, "on_each_pair's_order": {"agree": 3, "disagree": 0}}, "PBE0-D3(BJ) against ωB97M-V": {"on_each_member's_sign": {"agree": 3, "disagree": 0}, "on_each_pair's_order": {"agree": 3, "disagree": 0}, "mean_difference": -0.0933, "mean_absolute_difference_as_percent_of_the_mean_size": 0.9, "mean_absolute_difference_in_changes_between_members_as_percent_of_their_mean_size": 10.7}, "r²SCAN-D4 against ωB97M-V": {"on_each_member's_sign": {"agree": 3, "disagree": 0}, "on_each_pair's_order": {"agree": 3, "disagree": 0}, "mean_difference": -0.0567, "mean_absolute_difference_as_percent_of_the_mean_size": 0.6, "mean_absolute_difference_in_changes_between_members_as_percent_of_their_mean_size": 12.5}, "B2GP-PLYP-D3(BJ) against ωB97M-V": {"on_each_member's_sign": {"agree": 3, "disagree": 0}, "on_each_pair's_order": {"agree": 3, "disagree": 0}, "mean_difference": -0.00333, "mean_absolute_difference_as_percent_of_the_mean_size": 0.3, "mean_absolute_difference_in_changes_between_members_as_percent_of_their_mean_size": 14.3}, "CCSD(T) against ωB97M-V": {"on_each_member's_sign": {"agree": 2, "disagree": 0}, "on_each_pair's_order": {"agree": 1, "disagree": 0}, "mean_difference": 0.23, "mean_absolute_difference_as_percent_of_the_mean_size": 2.2, "mean_absolute_difference_in_changes_between_members_as_percent_of_their_mean_size": 13.3}}}, {"quantity": "the threshold at 0 K of dissociative attachment, with the electron on what remains, in eV", "methods_and_checks": ["A threshold is the least energy that an electron has to bring for the parts at rest, with no barrier or resonance calculated, and a negative one means that the step gives out energy. Single points in PySCF, in a triple-zeta basis with diffuse functions (quadruple zeta for CCSD(T)), on ωB97X-D3(BJ) structures, with a shared spin–orbit shift and, unless the value is vertical, zero-point energy. A member may never have been made. Each ion has the lowest form that any start reached. Other isomers weren't searched for, and may lie lower. Thresholds of attachment aren't checked against measurements."], "members": [{"member": "e⁻ + Ti(NH2)3 → Ti(NH2)2⁻ + NH2", "note": "In the reference determinant of CCSD(T), Ti(NH2)2⁻ is a mixture of spins (⟨S²⟩ is 1.18, against 0.75 for a pure doublet), which makes CCSD(T) and B2GP-PLYP-D3(BJ) less sure.", "ωB97M-V": 3.65, "PBE0-D3(BJ)": 3.66, "r²SCAN-D4": 3.74, "B2GP-PLYP-D3(BJ)": 3.79, "CCSD(T)": 3.72}, {"member": "e⁻ + Ti(NH2)2(NMe2) → Ti(NH2)(NMe2)⁻ + NH2", "note": "In the reference determinant of CCSD(T), Ti(NH2)(NMe2)⁻ is a mixture of spins (⟨S²⟩ is 1.21, against 0.75 for a pure doublet), which makes CCSD(T) and B2GP-PLYP-D3(BJ) less sure.", "ωB97M-V": 3.71, "PBE0-D3(BJ)": 3.71, "r²SCAN-D4": 3.77, "B2GP-PLYP-D3(BJ)": 3.89, "CCSD(T)": 3.79}, {"member": "e⁻ + Ti(NH2)(NMe2)2 → Ti(NMe2)2⁻ + NH2", "note": "In the reference determinant of B2GP-PLYP-D3(BJ), Ti(NMe2)2⁻ is a mixture of spins (⟨S²⟩ is 1.41, against 0.75 for a pure doublet), which makes B2GP-PLYP-D3(BJ) less sure.", "ωB97M-V": 3.74, "PBE0-D3(BJ)": 3.73, "r²SCAN-D4": 3.78, "B2GP-PLYP-D3(BJ)": 3.96}], "agreement": {"margin": 0.05, "all methods": {"on_each_member's_sign": {"agree": 3, "disagree": 0}, "on_each_pair's_order": {"agree": 0, "disagree": 0, "too_close_to_tell": 3}}, "PBE0-D3(BJ) against ωB97M-V": {"on_each_member's_sign": {"agree": 3, "disagree": 0}, "on_each_pair's_order": {"agree": 1, "disagree": 0, "too_close_to_tell": 2}, "mean_difference": 0.0, "mean_absolute_difference_as_percent_of_the_mean_size": 0.2, "mean_absolute_difference_in_changes_between_members_as_percent_of_their_mean_size": 22.2}, "r²SCAN-D4 against ωB97M-V": {"on_each_member's_sign": {"agree": 3, "disagree": 0}, "on_each_pair's_order": {"agree": 0, "disagree": 0, "too_close_to_tell": 3}, "mean_difference": 0.0633, "mean_absolute_difference_as_percent_of_the_mean_size": 1.7, "mean_absolute_difference_in_changes_between_members_as_percent_of_their_mean_size": 55.6}, "B2GP-PLYP-D3(BJ) against ωB97M-V": {"on_each_member's_sign": {"agree": 3, "disagree": 0}, "on_each_pair's_order": {"agree": 2, "disagree": 0, "too_close_to_tell": 1}, "mean_difference": 0.18, "mean_absolute_difference_as_percent_of_the_mean_size": 4.9, "mean_absolute_difference_in_changes_between_members_as_percent_of_their_mean_size": 88.9}, "CCSD(T) against ωB97M-V": {"on_each_member's_sign": {"agree": 2, "disagree": 0}, "on_each_pair's_order": {"agree": 1, "disagree": 0}, "mean_difference": 0.075, "mean_absolute_difference_as_percent_of_the_mean_size": 2.0, "mean_absolute_difference_in_changes_between_members_as_percent_of_their_mean_size": 16.7}}}]}